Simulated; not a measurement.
{"formula": "ErPt2Si", "space_group": "Pnma", "property": "electric field gradients and quadrupole couplings", "method": {"name": "r²SCAN", "program": "our DFT code", "known_error": "These runs use's own PAW data, which differ from the ground state's."}, "notes": ["The gradients are for atoms at rest. Vzz is the tensor's principal value of largest size.", "Spin–orbit coupling is left out, which can move the gradients at and beside Pt. In our tests it moved some heavy elements' by next to nothing, and Bi's in Bi₂Se₃ by over half.", "We haven't compared a gradient at Pt with measurement, so the known error doesn't cover it.", "In our tests on five metals of lanthanides with 4f in the core, each relaxed in both codes, our DFT code's and VASP's gradients at atoms other than the lanthanide and Pt differed by up to a quarter, and small ones and their asymmetries by more.", "The remaining notes are on the crystal's structure and ground state.", "Er is calculated as trivalent, with its 4f electrons held in the core, so their moment and levels are left out. Its PAW file is pslibrary's, regenerated with an added f projector that was set by agreement with VASP.", "The ground state's values with spin–orbit coupling are our DFT code's without it, plus the changes that VASP finds in r²SCAN, since our DFT code can't add it with our PAW files that hold 4f electrons in the core."], "caution": "Some of these results are doubtful; see the notes after them.", "structure": {"cell": {"a": 7.228, "b": 6.917, "c": 5.472}, "sites": [["Er", "4c", 0.026, 0.25, 0.1374], ["Pt", "8d", 0.1822, 0.0505, 0.5906], ["Si", "4c", 0.3797, 0.25, 0.8637]], "relaxed_in": "r²SCAN", "starting_structure": "a calculated one from the Open Quantum Materials Database"}, "values": {"sites": {"Er": {"Vzz_1e21_V_per_m2": null}, "Pt": {"Vzz_1e21_V_per_m2": -16.7, "asymmetry": 0.4, "Vzz_axis": "at 26° to its shortest bond (to Si)"}, "Si": {"Vzz_1e21_V_per_m2": 1.84, "asymmetry": 0.24}}}, "ground_state": {"method": "r²SCAN", "program": "our DFT code", "energy_above_hull_meV_per_atom": 0, "magnetic_order_without_4f_moments": "none"}, "notes_on_the_results": {"notes": ["In 10²¹ V/m², Vzz comes out as −10.0 (asymmetry 0.09) at Er. That isn't given as a value, since the 4f electrons are frozen as a round shell, which leaves out their own gradient.", "By Löwdin's projections in our DFT code, Pt's d orbitals hold 8.98 electrons, and dxy + dx²−y² − (dxz + dyz)/2 − dz² is +0.10, with z along the axis of Vzz. These counts move charge from anions to cations, so they compare only between sites with like neighbours, and to about 0.03 electron. A positive imbalance makes Vzz more positive, but uneven p orbitals, which aren't counted, often outweigh it.", "The gradient at Pt is what is left of large parts that cancel.", "At Si, a coarser mesh of k-points may change the gradient by up to a quarter, or by 0.04 × 10²¹ V/m² where it is small."]}, "run_times": {"this_property": ["Our DFT code, r²SCAN single point with electric field gradients (16 atoms, 756 k-points): 2.1 min on 4 vCPUs (Intel Xeon).", "Our DFT code, r²SCAN single point with electric field gradients on a coarser k-mesh as a check (16 atoms, 350 k-points): 66 s on 4 vCPUs (Intel Xeon).", "Our DFT code, r²SCAN single point (16 atoms, 350 k-points): 18 s on 16 vCPUs (AMD EPYC).", "Together these used 18 vCPU-minutes."]}}